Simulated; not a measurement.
{"formula": "MgZnSeS", "space_group": "P3m1", "property": "relaxed structure and formation energy", "method": {"name": "r²SCAN", "program": "dft", "known_error": "On compounds other than oxides and halides in our tests, it missed measured formation enthalpies by 0.06 eV per atom and volumes by 1.6% on average. Its competing phases and elements may have used one too. Put on one zero, their energies agreed within 0.13 meV per atom in nine of ten, but about one magnetic run in fifty ended in another state."}, "notes": ["A learned potential took the relaxation's first steps, and DFT finished it. No distortion of lower symmetry was looked for, except any that an order of spins or orbitals brings, so the crystal may be unstable against one.", "The hull is built from a list of measured and predicted phases of these elements, in the same method. Most of those were relaxed by a learned potential and then loosely by DFT, which in a few left the potential's cell as it was.", "Our list of phases has no other structure of this formula, so none was compared.", "The gap in r²SCAN is typically 20 to 30% too narrow, by our tests."], "structure": {"cell": {"a": 3.995, "c": 6.586}, "sites": [["Mg", "1a", 0, 0, 0], ["Zn", "1b", "1/3", "2/3", 0.4793], ["Se", "1b", "1/3", "2/3", 0.8512], ["S", "1a", 0, 0, 0.3727]], "relaxed_in": "r²SCAN", "before_relaxation": {"source": "a calculated one from the Open Quantum Materials Database", "space_group": "P3m1", "cell": {"a": 4.031, "c": 6.607}, "sites": [["Mg", "1a", 0, 0, 0], ["Zn", "1b", "1/3", "2/3", 0.4779], ["Se", "1b", "1/3", "2/3", 0.8526], ["S", "1a", 0, 0, 0.3736]]}}, "values": {"formation_energy_eV_per_atom": -1.178, "energy_above_hull_meV_per_atom": 86, "cohesive_energy_eV_per_atom": 3.34, "band_gap_eV": 2.32, "gap_is_direct": true, "least_direct_gap_eV": 2.32, "density_g_per_cm3": 3.66, "volume_Å3_per_atom": 22.76, "magnetic_order": "none", "dimensions_of_bonding": 3, "is_polar": true, "nearest_neighbours_Å": {"Zn–S": 2.41, "Mg–S": 2.45, "Zn–Se": 2.45}, "neighbours": {"Mg": "1 S at 2.45 Å and 3 Se at 2.51 Å [MgSSe₃ tetrahedron, angles 106 to 113°]", "Zn": "3 S at 2.41 Å and 1 Se at 2.45 Å [ZnS₃Se tetrahedron]", "Se": "1 Zn at 2.45 Å and 3 Mg at 2.51 Å", "S": "3 Zn at 2.41 Å and 1 Mg at 2.45 Å"}, "shortest_distances_of_other_pairs_Å": {"Mg–Zn": 3.91, "Mg–Mg": 4.0, "Zn–Zn": 4.0}, "lowest_mixture_of_other_formulas": [{"formula": "MgS", "space_group": "Fm-3m", "share_of_atoms": 0.5, "formation_energy_eV_per_atom": -1.677, "structure_is_from": "the Materials Project"}, {"formula": "ZnSe", "space_group": "F-43m", "share_of_atoms": 0.5, "formation_energy_eV_per_atom": -0.851, "structure_is_from": "the Materials Project"}], "energy_above_that_mixture_meV_per_atom": 86}, "notes_on_the_results": {"notes": ["Through its 3 Se and 1 S, Mg shares corners with 6 Mg (Mg–Se–Mg 106°) and 6 Zn. Through its 1 Se and 3 S, Zn shares corners with 6 Mg and 6 Zn (Zn–S–Zn 112°).", "The formation energy is relative to hcp Mg, hcp Zn, trigonal Se and orthorhombic S₈.", "No moments survive from a start with parallel spins.", "The band gap is direct, at Γ."]}, "run_times": {"relaxation_and_ground_state": ["The learned potential PET-MAD, first guess at the structure, which DFT may not use (4 atoms): 15 s on 4 vCPUs (AMD EPYC).", "r²SCAN single point, 2 runs (4 atoms): 8 s (144 k-points, spin-polarised) and 8 s (450 k-points) on 4 vCPUs (AMD EPYC).", "r²SCAN relaxation (4 atoms, 144 k-points, 3 steps): 8 s on 4 vCPUs (AMD EPYC).", "r²SCAN single point with band energies, 2 runs (4 atoms, 144 k-points): 6 s (bands at 3 k-points) and 9 s (bands at 99 k-points) on 4 vCPUs (AMD EPYC).", "Together these used 3.6 vCPU-minutes."]}}